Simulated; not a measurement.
{"formula": "Ba6AuP3", "space_group": "P2_1/m", "property": "electric field gradients and quadrupole couplings", "method": {"name": "r²SCAN+rVV10", "program": "dft", "known_error": "These runs use's own PAW data, which differ from the ground state's."}, "notes": ["The gradients are for atoms at rest. Vzz is the tensor's principal value of largest size. A coupling is the size of eQVzz/h, for the isotope's tabulated quadrupole moment Q (Stone, IAEA, INDC(NDS)-0833, 2021). A site's number counts its element's sites in the structure's order.", "Spin–orbit coupling is left out, which can move the gradients at and beside Au. In our tests it moved some heavy elements' by next to nothing, and Bi's in Bi₂Se₃ by over half."], "caution": "Some of these results are doubtful; see the notes after them.", "values": {"sites": {"Ba1": {"Vzz_1e21_V_per_m2": -8.22, "asymmetry": 0.54, "isotope": "137Ba", "quadrupole_coupling_size_MHz": 46.9, "highest_NQR_line_MHz": 24.6}, "Ba2": {"Vzz_1e21_V_per_m2": -7.6, "asymmetry": 0.31, "isotope": "137Ba", "quadrupole_coupling_size_MHz": 43.3, "highest_NQR_line_MHz": 22.0}, "Ba3": {"Vzz_1e21_V_per_m2": 15.4, "asymmetry": 0.45, "isotope": "137Ba", "quadrupole_coupling_size_MHz": 88.0, "highest_NQR_line_MHz": 45.5}, "Ba4": {"Vzz_1e21_V_per_m2": 11.3, "asymmetry": 0.35, "isotope": "137Ba", "quadrupole_coupling_size_MHz": 64.7, "highest_NQR_line_MHz": 33.0}, "Ba5": {"Vzz_1e21_V_per_m2": 16.1, "asymmetry": 0.71, "isotope": "137Ba", "quadrupole_coupling_size_MHz": 91.8, "highest_NQR_line_MHz": 49.6}, "Ba6": {"Vzz_1e21_V_per_m2": 11.5, "asymmetry": 0.03, "isotope": "137Ba", "quadrupole_coupling_size_MHz": 65.5, "highest_NQR_line_MHz": 32.7}, "Au": {"Vzz_1e21_V_per_m2": 23.8, "asymmetry": 0.99, "isotope": "197Au", "quadrupole_coupling_size_MHz": 315, "highest_NQR_line_MHz": 181}, "P1": {"Vzz_1e21_V_per_m2": 2.54, "asymmetry": 0.06}, "P2": {"Vzz_1e21_V_per_m2": 1.31, "asymmetry": 0.67}, "P3": {"Vzz_1e21_V_per_m2": 0.98, "asymmetry": 0.85}}}, "structure": {"cell": {"a": 12.753, "b": 4.726, "c": 13.513, "beta": 108.76}, "sites": [["Ba", "2e", 0.0275, 0.25, 0.391], ["Ba", "2e", 0.0961, 0.25, 0.9371], ["Ba", "2e", 0.3793, 0.25, 0.5475], ["Ba", "2e", 0.5835, 0.25, 0.9127], ["Ba", "2e", 0.6874, 0.25, 0.2439], ["Ba", "2e", 0.7604, 0.25, 0.7163], ["Au", "2e", 0.4452, 0.25, 0.3148], ["P", "2e", 0.0694, 0.25, 0.1703], ["P", "2e", 0.3375, 0.25, 0.9156], ["P", "2e", 0.8173, 0.25, 0.4918]], "relaxed_in": "r²SCAN+rVV10", "starting_structure": "a calculated one from the Alexandria database"}, "ground_state": {"method": "r²SCAN+rVV10", "program": "dft", "energy_above_hull_meV_per_atom": 71, "magnetic_order": "none"}, "notes_on_the_results": {"notes": ["By Löwdin's projections in the DFT code, Au's d orbitals hold 9.72 electrons, and dxy + dx²−y² − (dxz + dyz)/2 − dz² is 0.00, with z along the axis of Vzz. These counts move charge from anions to cations, so they compare only between sites with like neighbours, and to about 0.03 electron. A positive imbalance makes Vzz more positive, but uneven p orbitals, which aren't counted, often outweigh it.", "The gradient at Au is less sure than the known error says. Those of linear gold(I) were 11 to 38% too small, and those of square-planar gold(III) up to 1.9 mm/s off, most of all where the measured one is near zero.", "Where the asymmetry is near 1, Vzz's sign and axis say little.", "The remaining notes are on the crystal's structure and ground state.", "In r²SCAN+rVV10, a gap as narrow as this crystal's is often half the real one, or less."]}, "run_times": {"this_property": ["r²SCAN+rVV10 single point with electric field gradients (20 atoms, 56 k-points): 82 s on 4 vCPUs (Intel Xeon).", "r²SCAN+rVV10 single point (20 atoms, 56 k-points): 24 s on 16 vCPUs (AMD EPYC).", "Together these used 12 vCPU-minutes."]}}